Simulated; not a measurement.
{"formula": "TaSe3", "space_group": "P2_1/m", "property": "optical response and colour of a metal", "method": {"name": "r²SCAN+rVV10", "program": "dft", "known_error": "In our tests on 21 metals, its reflectance near 633 nm missed the measured one by 4 percentage points in the median, but by 19 to 28 in copper, TiN and AuAl₂, and in an earlier test by 38 in VN."}, "notes": ["The spectrum is that of independent particles, without local fields or spin–orbit coupling. The free electrons' damping isn't calculated, but taken as 0.1 eV. The transitions between bands are smeared by 0.1 eV, and their lifetimes, which would smooth peaks and dips, are left out.", "Local fields would change ε most for light polarised perpendicular to its layers.", "The lowest plasmon is taken as the first energy at which ε₁ rises through zero with an ε₂ under 2, or under 5 if that zero is sharp. The strongest peak of energy loss can lie far higher. Over 8 eV ε₁ often grazes zero, so the plasmon can be many eV wide, and another zero could have counted. Its energy hasn't been tested against measurement.", "The remaining notes are on the crystal's structure and ground state.", "A crystal with this formula and space group has been made, but this one began from another, predicted structure, and needn't have the same arrangement of atoms."], "structure": {"cell": {"a": 5.335, "b": 3.472, "c": 9.299, "beta": 97.97}, "sites": [["Ta", "2e", 0.2091, 0.25, 0.3313], ["Se", "2e", 0.0745, 0.25, 0.8285], ["Se", "2e", 0.5847, 0.25, 0.8291], ["Se", "2e", 0.7387, 0.25, 0.4533]], "relaxed_in": "r²SCAN+rVV10", "starting_structure": "a calculated one from the Alexandria database"}, "values": {"unscreened_plasma_energy_of_free_electrons_eV": 4.92, "least_unscreened_plasma_energy_over_polarisations_eV": 1.18, "polarisation_of_plasmon_and_onset": "in the direction in which the crystal conducts best", "lowest_plasmon_eV": 20.63, "interband_onset_eV": null, "reflectance_percent": {"450 nm": 29, "550 nm": 35, "633 nm": 40, "650 nm": 41}, "permittivity_at_633_nm": {"ε1": 3.2, "ε2": 5.6}, "dip_in_reflectance": {"wavelength_nm": 470, "reflectance_percent": 29}, "interband_ε2": {"0.5 eV": 10, "0.75 eV": 4.6, "1 eV": 6.6, "1.25 eV": 5.6, "1.5 eV": 7.3, "2 eV": 5.3, "3 eV": 6.9, "5 eV": 11}, "colour_CIELAB": {"L*": 66, "a*": 5, "b*": 7, "C*": 9}, "sunlight_absorbed_by_an_opaque_piece_percent": 57, "daylight_through_a_10_nm_film_percent": 51, "width_of_hyperbolic_range_eV": 0.75, "absorption_of_a_small_sphere_in_water_um2_per_um3": {"400 to 700 nm": 12, "700 to 1350 nm": 5.4}, "mean_interband_ε2_from_800_to_2500_nm": 6.4}, "ground_state": {"method": "r²SCAN+rVV10", "program": "dft", "energy_above_hull_meV_per_atom": 40, "magnetic_order": "none"}, "notes_on_the_results": {"notes": ["A reflectance is a flat surface's at normal incidence, and the colour is that of its mirror reflection in daylight. They and ε are means over polarisations. The film is free-standing, and the sunlight is AM1.5G. The sphere is far smaller than the wavelength, and a value for a range is a mean over photon energy. The dip is the lowest clear local minimum from 390 to 750 nm, and its place is only rough.", "The crystal is so anisotropic that the film is calculated from the whole tensor of ε, and not from its mean. The film's value is the daylight that passes through flat grains which are much wider than the wavelength, averaged over all their orientations, for unpolarised light that falls face on. A single crystal 10 nm thick would pass 46 to 56%, depending on its orientation. A film whose grains are far smaller than its thickness would pass 51%, by Bruggeman's effective medium. We haven't tested either model of the grains against a measured film, and grains of a size between them can give a value outside both.", "The free electrons' plasma energy is 4.92 eV (7.8 along a, 3.2 along b and 1.2 perpendicular to the ab plane). The plasmon is given for light polarised in the direction in which the crystal conducts best. That polarisation's ε₁ first rises through zero at 2.45 eV, but with an ε₂ of 5.7 that is too damped to count as a plasmon. The lowest zero that is sharp, or has little loss, is the plasmon at 20.63 eV.", "Up to 8 eV, the mean ε₂ of the transitions between bands has local peaks of 7.5 at 1.6 eV and 15 at 4.2 eV. For light polarised in the direction in which the crystal conducts best, the ε₂ of the transitions between bands is already over 1 at 0.3 eV, the lowest energy that is looked at, so no onset is given. A clear window, in which it stays under 1 just above the plasmon, is looked for only where the plasmon lies under 5 eV.", "At 633 nm, by axis, ε is −7.8 + 7.7i along a, 6.8 + 4.1i along b and 11 + 5.1i perpendicular to the ab plane. Depending on the polarisation, the reflectance runs from 25 to 65%, a contrast of 41 points by the unrounded values.", "Between 0.5 and 5 eV, a small sphere of it in water absorbs with its most prominent peak at 2.29 eV, where its cross-section for each volume is 18 μm² per μm³ and ε is −2.4 + 5.9i for the polarisation that absorbs most. By 5 eV that cross-section has risen further, to 45. The sphere's plasmon needs ε₁ near −3.5 and a small ε₂.", "From 0.80 eV to 1.55 eV the crystal is hyperbolic: ε₁ is negative for one polarisation and positive for another, and in both larger in size than ε₂. The loss matters least at 1.20 eV, where ε is −31 + 8.9i along a and 9.8 + 2.9i perpendicular to the ab plane. Its lower end is set by the positive ε₁, and just beyond it ε is 4.2 + 4.4i perpendicular to the ab plane. Its upper end is set by the negative ε₁, and just beyond it ε is −12 + 12i along a. The next widest such range is from 1.68 to 1.97 eV.", "The remaining notes are on the crystal's structure and ground state.", "The crystal lies 40 meV per atom above another structure of this formula, one from the Materials Project in space group P2_1/m too but with its atoms arranged differently."]}, "run_times": {"this_property": ["r²SCAN+rVV10 single point with independent-particle optics (8 atoms, 360 k-points, 90-point k-mesh for the optics, 123 bands, k·p interpolation between the k-points): 27 s on 16 vCPUs (AMD EPYC)."]}}